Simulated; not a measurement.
{"formula": "K3TlCe2S6", "space_group": "C2/m", "property": "refractive index and optical absorption", "method": {"name": "r²SCAN+rVV10 by independent particles, moved to HSE06's gap, without excitons, local fields, phonons or spin–orbit coupling", "program": "dft", "known_error": "In our tests on 54 crystals with direct gaps over 1.2 eV, it missed the refractive index measured below the gap by 3% on average, while Abbe numbers were about a quarter too high, and absorption near the edge was often only half the measured."}, "notes": ["The onsets share the error of HSE06's gap. In our three tests on gaps that end in an empty f level, HSE06 without spin–orbit coupling lay 0 to 1.1 eV above the measured optical gap.", "Coordinates of k are in the reciprocal axes of the conventional cell.", "The remaining notes are on the crystal's structure and ground state.", "r²SCAN leaves the 4f electron of trivalent Ce at the Fermi level, which can make an insulator a metal. A partly filled 4f shell has several states in r²SCAN, and a calculation can end in one that is up to 0.1 eV per atom above the lowest.", "With spin–orbit coupling a gap in r²SCAN+rVV10 is usually too narrow, so it needn't be nearer the real one than the gap without."], "caution": "Some of these results are doubtful; see the notes after them.", "structure": {"cell": {"a": 18.623, "b": 4.172, "c": 8.789, "beta": 103.11}, "sites": [["K", "2a", 0, 0, 0], ["K", "4i", 0.3475, 0, 0.6611], ["Tl", "2c", 0, 0, 0.5], ["Ce", "4i", 0.332, 0, 0.1668], ["S", "4i", 0.1752, 0, 0.6338], ["S", "4i", 0.1772, 0, 0.0554], ["S", "4i", 0.4736, 0, 0.2355]], "relaxed_in": "r²SCAN+rVV10", "starting_structure": "a calculated one from the Alexandria database"}, "values": {"refractive_index_at_long_wavelengths": 2.46, "electronic_permittivity": 6.03, "refractive_index_at_589_nm": 2.67, "refractive_index_at_589_nm_by_polarisation": {"at 30° from c": 2.33, "along b": 2.69, "at 43° from a": 2.98}, "birefringence_at_long_wavelengths": 0.448, "birefringence_at_589_nm": 0.645, "abbe_number": null, "onset_of_direct_absorption_at_1_per_μm_eV": 1.44, "onset_above_band_gap_eV": 0.25, "onset_of_direct_absorption_at_10_per_μm_eV": 2.15, "direct_absorption_at_589_nm_per_μm": 8.2, "efficiency_of_an_ideal_solar_cell_0.5_μm_thick_by_direct_absorption_percent": 26.2}, "ground_state": {"method": "r²SCAN+rVV10", "program": "dft", "energy_above_hull_meV_per_atom": 37, "magnetic_order": "none"}, "notes_on_the_results": {"notes": ["Every transition is moved up by 0.85 eV, which makes the least direct gap 1.32 eV, as in HSE06. The band gap in HSE06 is 1.19 eV, and without phonons nothing is absorbed between the two.", "The transition across r²SCAN+rVV10's least direct gap, at the zone-boundary point k = (0, 0, 0.5), is forbidden or nearly so: its Kane energy 2|p|²/m is under 0.01 eV. No transition at that point up to 3.0 eV higher has a mean Kane energy of 1 eV.", "Some polarisation reaches 1 per μm at 1.40 eV, and at 1.59 eV all of them do, a spread of 0.20 eV. The first polarisation lies at 45° from c and the last at 28° from c, 73° apart.", "Up to 8 eV, the mean ε₂, smoothed by 0.1 eV, has 6 peaks, of which the lowest in energy and the most prominent are 2.4 at 2.2 eV, 4.4 at 3.1 eV, 5.2 at 5.4 eV and 5.8 at 6.0 eV.", "Light of 589 nm lies above the direct gap, so the index there is the real part of a complex one, which we haven't tested and which can change fast with the wavelength. The mean index rises by 0.0925 from 656 to 486 nm, for an Abbe number of 18.1, which doesn't count, since the crystal absorbs at or near those wavelengths.", "Sunlight (AM1.5G) offers 40.6 mA/cm² above the band gap of 1.19 eV, of which a film 500 nm thick on a mirror, with no reflection at its front, absorbs 32.1 by direct transitions. With only the radiative loss of a perfect absorber with that gap, a film's efficiency would be 26.2%. That is as uncertain as the absorption near the edge.", "The shift exceeds the gap that it corrects, so the strength of the absorption near the edge is uncertain. If p, d or f levels of Tl form a band edge, spin–orbit coupling mixes them, which can brighten a weak or forbidden transition, though not one that parity forbids, and can shrink the spread between polarisations. r²SCAN+rVV10 misplaces the f levels of Ce, so the transitions from or to them are unreliable.", "Spin–orbit coupling, which is left out, narrows the least direct gap by 0.15 eV, and may move the onsets by as much. The absorption at 589 nm could then be much stronger.", "The remaining notes are on the crystal's structure and ground state.", "In r²SCAN+rVV10, a gap as narrow as this crystal's is often half the real one, or less.", "Its Ce comes out tetravalent, with no moment, which is doubtful in a compound without N, O, F or Cl: in our tests Ce was trivalent in all 30 such compounds that had a gap and a measured structure, though most of their formulas ask for that. So the real crystal, if it exists, may have moments on Ce, and then a narrower gap or none, whatever the method's usual error."]}, "run_times": {"this_property": ["HSE06 single point with band energies (12 atoms, 60 k-points, bands at 3 k-points): 2.9 min on 16 vCPUs (AMD EPYC).", "r²SCAN+rVV10 single point with independent-particle optics (12 atoms, 108 k-points, 134 bands, k·p interpolation between the k-points): 57 s on 16 vCPUs (AMD EPYC).", "r²SCAN+rVV10 single point with independent-particle optics (12 atoms, 108 k-points, 1 k-point for the optics, 40 empty bands): 30 s on 16 vCPUs (AMD EPYC).", "Together these used 69 vCPU-minutes."]}}